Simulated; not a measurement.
{"series": "Exchange of X in Ti(OMe)3X with NH3, in the gas", "what_changes": "the ligand X", "about": "These values are gathered from the members' own records, and the series may have further members that aren't given here. A pair of members is compared in the methods that have both. The methods disagree on it if two put it in opposite orders, each by more than any stated margin, and it's otherwise too close to tell if one is within that margin. Signs are counted likewise. A percentage is null where the mean size is within the margin. Agreement between methods doesn't show that they're right.", "quantities": [{"quantity": "the reaction's enthalpy at 298 K, in kJ/mol", "methods_and_checks": ["Single points, in Gaussian bases, on PBE0-D3(BJ) structures, with shared vibrational and spin–orbit terms. CCSD(T) is in a triple-zeta basis, with MP2's correction to quadruple zeta. A member may never have been made. The check that follows covers only the members that are marked as within it. On 30 measured exchange enthalpies (nearly all the mean, per ligand, of replacing all of a centre's halides, methyls or hydrides with HF or water), ωB97M-V is off by a mean of 5 kJ/mol (11%), and passes the marks that were set beforehand."], "members": [{"member": "TiCp(OMe)3 (X = Cp)", "ωB97M-V": 63.2, "PBE0-D3(BJ)": 65.8, "r²SCAN-D4": 67.5, "ωB97M(2)": 76.2, "CCSD(T)": 70.9}, {"member": "Ti(C5Me5)(OMe)3 (X = C5Me5, pentamethylcyclopentadienyl)", "ωB97M-V": 74.9, "PBE0-D3(BJ)": 73.8, "r²SCAN-D4": 72.7, "ωB97M(2)": 89.0, "CCSD(T)": 85.7}, {"member": "Ti(OMe)4 (X = OMe, methoxo)", "ωB97M-V": 64.4, "PBE0-D3(BJ)": 65.1, "r²SCAN-D4": 70.5, "ωB97M(2)": 68.1, "CCSD(T)": 65.8}], "agreement": {"margin": 4.0, "all methods": {"on_each_member's_sign": {"agree": 3, "disagree": 0}, "on_each_pair's_order": {"agree": 1, "disagree": 0, "too_close_to_tell": 2}}, "PBE0-D3(BJ) against ωB97M-V": {"on_each_member's_sign": {"agree": 3, "disagree": 0}, "on_each_pair's_order": {"agree": 2, "disagree": 0, "too_close_to_tell": 1}, "mean_difference": 0.733, "mean_absolute_difference_as_percent_of_the_mean_size": 2.2, "mean_absolute_difference_in_changes_between_members_as_percent_of_their_mean_size": 31.6}, "r²SCAN-D4 against ωB97M-V": {"on_each_member's_sign": {"agree": 3, "disagree": 0}, "on_each_pair's_order": {"agree": 1, "disagree": 0, "too_close_to_tell": 2}, "mean_difference": 2.73, "mean_absolute_difference_as_percent_of_the_mean_size": 6.2, "mean_absolute_difference_in_changes_between_members_as_percent_of_their_mean_size": 70.9}, "ωB97M(2) against ωB97M-V": {"on_each_member's_sign": {"agree": 3, "disagree": 0}, "on_each_pair's_order": {"agree": 2, "disagree": 0, "too_close_to_tell": 1}, "mean_difference": 10.3, "mean_absolute_difference_as_percent_of_the_mean_size": 15.2, "mean_absolute_difference_in_changes_between_members_as_percent_of_their_mean_size": 88.9}, "CCSD(T) against ωB97M-V": {"on_each_member's_sign": {"agree": 3, "disagree": 0}, "on_each_pair's_order": {"agree": 2, "disagree": 0, "too_close_to_tell": 1}, "mean_difference": 6.63, "mean_absolute_difference_as_percent_of_the_mean_size": 9.8, "mean_absolute_difference_in_changes_between_members_as_percent_of_their_mean_size": 80.3}}}, {"quantity": "the saddle point's enthalpy over the separate reactants at 298 K, in kJ/mol", "methods_and_checks": ["Single points, in Gaussian bases, on PBE0-D3(BJ) structures, with shared vibrational and spin–orbit terms. CCSD(T) is in a triple-zeta basis, with MP2's correction to quadruple zeta. A member may never have been made. The check that follows covers only the members that are marked as within it. A check on 9 measured activation energies (of β-hydride elimination from alkyls of B, Al and Ga, and of the decay of SiH4, Si2H6 and GeH4) missed its marks, as only 5 gave a saddle in PBE0. With ωB97M-V added for such saddles, 9 of the same cases give one, and ωB97M-V is off by a mean of 10 kJ/mol (6.3%), and most on Si2H6, whose saddle lies under its products. Its changes between like molecules are 83% off, and too few are clear for a verdict. Any complex of the two reactants isn't calculated here. Where a Lewis acid meets a base such as NH3 or H2O, the barrier from their complex can be higher by 100 kJ/mol or more."], "members": [{"member": "TiCp(OMe)3 (X = Cp)", "ωB97M-V": 123.5, "PBE0-D3(BJ)": 106.6, "r²SCAN-D4": 101.6, "ωB97M(2)": 132.5, "CCSD(T)": 127.9}, {"member": "Ti(C5Me5)(OMe)3 (X = C5Me5, pentamethylcyclopentadienyl)", "ωB97M-V": 168.6, "PBE0-D3(BJ)": 139.8, "r²SCAN-D4": 136.1, "ωB97M(2)": 177.5}, {"member": "Ti(OMe)4 (X = OMe, methoxo)", "note": "In enthalpy the saddle lies below the separate products, so parting those takes more than this barrier.", "ωB97M-V": 51.1, "PBE0-D3(BJ)": 45.8, "r²SCAN-D4": 41.7, "ωB97M(2)": 51.0, "CCSD(T)": 46.5}], "agreement": {"margin": 4.0, "all methods": {"on_each_member's_sign": {"agree": 3, "disagree": 0}, "on_each_pair's_order": {"agree": 3, "disagree": 0}}, "PBE0-D3(BJ) against ωB97M-V": {"on_each_member's_sign": {"agree": 3, "disagree": 0}, "on_each_pair's_order": {"agree": 3, "disagree": 0}, "mean_difference": -17.0, "mean_absolute_difference_as_percent_of_the_mean_size": 14.9, "mean_absolute_difference_in_changes_between_members_as_percent_of_their_mean_size": 20.0}, "r²SCAN-D4 against ωB97M-V": {"on_each_member's_sign": {"agree": 3, "disagree": 0}, "on_each_pair's_order": {"agree": 3, "disagree": 0}, "mean_difference": -21.3, "mean_absolute_difference_as_percent_of_the_mean_size": 18.6, "mean_absolute_difference_in_changes_between_members_as_percent_of_their_mean_size": 19.7}, "ωB97M(2) against ωB97M-V": {"on_each_member's_sign": {"agree": 3, "disagree": 0}, "on_each_pair's_order": {"agree": 3, "disagree": 0}, "mean_difference": 5.93, "mean_absolute_difference_as_percent_of_the_mean_size": 5.2, "mean_absolute_difference_in_changes_between_members_as_percent_of_their_mean_size": 7.7}, "CCSD(T) against ωB97M-V": {"on_each_member's_sign": {"agree": 2, "disagree": 0}, "on_each_pair's_order": {"agree": 1, "disagree": 0}, "mean_difference": -0.1, "mean_absolute_difference_as_percent_of_the_mean_size": 5.2, "mean_absolute_difference_in_changes_between_members_as_percent_of_their_mean_size": 12.4}}}]}